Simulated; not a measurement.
{"formula": "Y2RuAl", "space_group": "P4/mmm", "property": "electric field gradients and quadrupole couplings", "method": {"name": "r²SCAN", "program": "dft", "known_error": "In our tests on 74 crystals, 83 quadrupole couplings of various elements lay typically 10% from the measured ones, and within 25% four times in five, though small ones can be far off."}, "notes": ["The gradients are for atoms at rest. Vzz is the tensor's principal value of largest size. A coupling is the size of eQVzz/h, for the isotope's tabulated quadrupole moment Q (Stone, IAEA, INDC(NDS)-0833, 2021)."], "caution": "Some of these results are doubtful; see the notes after them.", "structure": {"cell": {"a": 3.501, "c": 7.073}, "sites": [["Y", "2g", 0, 0, 0.2288], ["Ru", "1c", 0.5, 0.5, 0], ["Al", "1d", 0.5, 0.5, 0.5]], "relaxed_in": "r²SCAN", "starting_structure": "a calculated one from the Open Quantum Materials Database"}, "values": {"sites": {"Y": {"Vzz_1e21_V_per_m2": 0.93, "asymmetry": 0.0}, "Ru": {"Vzz_1e21_V_per_m2": 2.91, "asymmetry": 0.0, "isotope": "101Ru", "quadrupole_coupling_size_MHz": 32.3, "highest_NQR_line_MHz": 9.7}, "Al": {"Vzz_1e21_V_per_m2": -0.14, "asymmetry": 0.0, "Vzz_axis": "along c", "isotope": "27Al", "quadrupole_coupling_size_MHz": 0.485, "highest_NQR_line_MHz": 0.145}}}, "ground_state": {"method": "r²SCAN", "program": "dft", "energy_above_hull_meV_per_atom": 88, "magnetic_order": "none"}, "notes_on_the_results": {"notes": ["By Löwdin's projections, Al's p orbital along the axis of Vzz holds 0.82 electrons, and the two across it 0.77 each on average. These counts move charge from anions to cations, so they compare only between sites with like neighbours, and to about 0.03 electron. In our tests an imbalance of under 0.2 electron followed the gradient poorly.", "At Y and Ru, a coarser mesh of k-points may change the gradient by up to a quarter, or by 0.04 × 10²¹ V/m² where it is small.", "The remaining notes are on the crystal's structure and ground state.", "Another structure of this formula, one built by analogy with a form of Ce₂RuAl, in space group P6_3cm, lies 26 meV per atom below the crystal."]}, "run_times": {"this_property": ["r²SCAN single point with electric field gradients (4 atoms, 11,264 k-points): 18 s on 16 vCPUs (Intel Xeon).", "r²SCAN single point with electric field gradients (4 atoms, 4,536 k-points): 35 s on 4 vCPUs (Intel Xeon).", "r²SCAN single point (4 atoms, 2,400 k-points): 21 s on 4 vCPUs (Intel Xeon).", "Together these used 8.5 vCPU-minutes."]}}